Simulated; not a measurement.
{"series": "O in place of N at the grain boundaries of TiN (rock salt)", "what_changes": "the boundary", "about": "These values are gathered from the members' own records, and the series may have further members that aren't given here. A pair of members is compared in the methods that have both. The methods disagree on it if two put it in opposite orders, each by more than any stated margin, and it's otherwise too close to tell if one is within that margin. Signs are counted likewise. A percentage is null where the mean size is within the margin. Agreement between methods doesn't show that they're right.", "quantities": [{"quantity": "segregation energy, in eV: the guest's lowest form at the boundary less its lowest in the bulk, so negative where it's bound", "methods_and_checks": ["r²SCAN relaxations, from a learned potential's search, with the other methods as single points on those structures, scaled to their own lattices. They're at 0 K, with one guest in a small periodic cell. A guest is kept to its named sort of site, in the bulk too, though it may prefer another. In our tests on 6 cases in conducting compounds, twice the area moved the lowest segregation energy by 0.03 eV on average (3% of the mean size, and at most 0.05 eV), and the change in the work of separation by 0.02 eV on average (2% of the mean size, and at most 0.03 eV). Harder searches on other potentials found a form over 0.05 eV lower, in the bulk or at the boundary, in 1 of 20 random cases, and on the faces in 1 of 20. The wider cells were of NiAl, RuAl and TiN, the searches were in those, ZrN and TaN, and neither had a silicide or an antisite. Too few measurements could be compared to pass or fail our segregation energies in conducting compounds. Against the only one, a loosely measured free energy in NiAl, r²SCAN bound the guest too strongly, by 438% of the measured size."], "members": [{"member": "Σ3 (111)[1-10] symmetric tilt boundary", "r²SCAN": -0.09, "PBEsol": -0.08, "RPBE": -0.06}, {"member": "Σ5 (210)[001] symmetric tilt boundary", "r²SCAN": -0.3, "PBEsol": -0.37, "RPBE": -0.31}, {"member": "Σ5 (310)[001] symmetric tilt boundary", "r²SCAN": -0.63, "PBEsol": -0.64, "RPBE": -0.57}, {"member": "Σ13 (510)[001] symmetric tilt boundary", "r²SCAN": -0.44, "PBEsol": -0.48, "RPBE": -0.41}, {"member": "Σ3 (112)[1-10] symmetric tilt boundary", "r²SCAN": -0.72, "PBEsol": -0.69, "RPBE": -0.62}], "agreement": {"margin": 0.05, "all methods": {"on_each_member's_sign": {"agree": 5, "disagree": 0}, "on_each_pair's_order": {"agree": 9, "disagree": 0, "too_close_to_tell": 1}}, "PBEsol against r²SCAN": {"on_each_member's_sign": {"agree": 5, "disagree": 0}, "on_each_pair's_order": {"agree": 9, "disagree": 0, "too_close_to_tell": 1}, "mean_difference": -0.016, "mean_absolute_difference_as_percent_of_the_mean_size": 7.3, "mean_absolute_difference_in_changes_between_members_as_percent_of_their_mean_size": 15.7}, "RPBE against r²SCAN": {"on_each_member's_sign": {"agree": 5, "disagree": 0}, "on_each_pair's_order": {"agree": 9, "disagree": 0, "too_close_to_tell": 1}, "mean_difference": 0.042, "mean_absolute_difference_as_percent_of_the_mean_size": 10.6, "mean_absolute_difference_in_changes_between_members_as_percent_of_their_mean_size": 15.7}}}, {"quantity": "change in the ideal work of separation, in eV for each guest, when the boundary is parted into two free faces, with the guest in its lowest form on or just under either face", "methods_and_checks": ["r²SCAN relaxations, from a learned potential's search, with the other methods as single points on those structures, scaled to their own lattices. They're at 0 K, with one guest in a small periodic cell. A guest is kept to its named sort of site, in the bulk too, though it may prefer another. In our tests on 6 cases in conducting compounds, twice the area moved the lowest segregation energy by 0.03 eV on average (3% of the mean size, and at most 0.05 eV), and the change in the work of separation by 0.02 eV on average (2% of the mean size, and at most 0.03 eV). Harder searches on other potentials found a form over 0.05 eV lower, in the bulk or at the boundary, in 1 of 20 random cases, and on the faces in 1 of 20. The wider cells were of NiAl, RuAl and TiN, the searches were in those, ZrN and TaN, and neither had a silicide or an antisite. Too few measurements could be compared to pass or fail our changes to cohesion in conducting compounds. r²SCAN had the right sign for 0 of 2 guests that mechanical tests find to strengthen NiAl's boundaries, or for 2 of 2 with the guest left where the cut finds it. No other compound was checked."], "members": [{"member": "Σ3 (111)[1-10] symmetric tilt boundary", "note": "In r²SCAN, PBEsol and RPBE, on the faces, the cell without the guest is magnetic, and the guest can change its moments. So its faces are metastable, and the value of a guest that disturbs them is unsure by up to about 1.0 eV. ", "r²SCAN": -2.2, "PBEsol": -2.37, "RPBE": -2.07}, {"member": "Σ5 (210)[001] symmetric tilt boundary", "r²SCAN": -0.38, "PBEsol": -0.43, "RPBE": -0.39}, {"member": "Σ5 (310)[001] symmetric tilt boundary", "r²SCAN": -0.09, "PBEsol": -0.18, "RPBE": -0.15}, {"member": "Σ13 (510)[001] symmetric tilt boundary", "r²SCAN": -0.27, "PBEsol": -0.34, "RPBE": -0.32}, {"member": "Σ3 (112)[1-10] symmetric tilt boundary", "r²SCAN": -0.81, "PBEsol": -0.94, "RPBE": -0.83}], "agreement": {"margin": 0.05, "all methods": {"on_each_member's_sign": {"agree": 5, "disagree": 0}, "on_each_pair's_order": {"agree": 10, "disagree": 0}}, "PBEsol against r²SCAN": {"on_each_member's_sign": {"agree": 5, "disagree": 0}, "on_each_pair's_order": {"agree": 10, "disagree": 0}, "mean_difference": -0.102, "mean_absolute_difference_as_percent_of_the_mean_size": 13.6, "mean_absolute_difference_in_changes_between_members_as_percent_of_their_mean_size": 6.3}, "RPBE against r²SCAN": {"on_each_member's_sign": {"agree": 5, "disagree": 0}, "on_each_pair's_order": {"agree": 10, "disagree": 0}, "mean_difference": -0.002, "mean_absolute_difference_as_percent_of_the_mean_size": 7.2, "mean_absolute_difference_in_changes_between_members_as_percent_of_their_mean_size": 8.8}}}]}